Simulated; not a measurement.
{"formula": "YbAs", "space_group": "Fm-3m", "property": "magnetic ordering temperature, exchange couplings and magnons", "method": {"name": "r²SCAN linear response, with a classical Monte Carlo", "program": "The DFT code and UppASD 6.0.2"}, "notes": ["The spins are turned slightly, with all the electrons free to relax, and the energy is mapped on E = −Σ J e·e over pairs of unit vectors, so a positive J favours parallel spins.", "The response is on a k-mesh of 864 points, with 52 empty bands and a smearing of 0.1 eV.", "The Curie–Weiss temperature is much rougher than an ordering temperature, and can have the wrong sign where couplings compete.", "The remaining notes are on the crystal's structure and ground state.", "r²SCAN binds trivalent Yb too weakly, by about 0.6 eV for each Yb atom beyond its usual error, and divalent YbCl₂ by 0.4, in our tests against measurement. It also puts Yb's filled 4f levels too high, which narrows the gap of a compound of divalent Yb or closes it."], "caution": "Some of these results are doubtful; see the notes after them.", "values": {"neel_temperature_K": null}, "structure": {"cell": {"a": 5.777}, "sites": [["Yb", "4a", 0, 0, 0], ["As", "4b", 0.5, 0.5, 0.5]], "relaxed_in": "r²SCAN", "starting_structure": "a measured one from the Crystallography Open Database"}, "measured": ["The measured magnetic order is antiferromagnetic, in an fcc type-III pattern, at low temperature (quoted by Tateiwa et al., arXiv:cond-mat/0107085, 2001).", "The measured Néel temperature is 0.5 K (quoted by Xie et al., arXiv:1906.11383, 2019).", "A real order can be non-collinear, or repeat over a longer distance than any of the few arrangements that are calculated."], "ground_state": {"method": "r²SCAN", "program": "dft", "energy_above_hull_meV_per_atom": 0, "magnetic_order": "antiferromagnetic"}, "notes_on_the_results": {"notes": ["Because of the f moments of Yb, none of the figures below is given as a value.", "In this calculation it is a metal. Its spins are Yb 0.54 μB, with what they induce around them. Spin–orbit coupling is left out, and the functional describes the f moments of Yb badly, so what follows may be far from the truth.", "The chief couplings in meV, each with the first atom's number of such neighbours and how their spins lie: Yb–Yb −0.66 (8 at 4.08 Å, opposed), +0.32 (4 at 4.08 Å, parallel), −1.74 (2 at 5.78 Å, parallel), −0.15 (4 at 5.78 Å, parallel), +0.15 (8 at 7.07 Å, parallel), +0.06 (16 at 7.07 Å, opposed), −0.08 (12 at 8.17 Å, parallel), +0.08 (8 at 9.13 Å, opposed), −0.07 (8 at 9.13 Å, parallel), −0.04 (8 at 9.13 Å, opposed). They are chosen by strength, number and nearness, and the strongest left out is Yb–Yb +0.25 (2 at 11.55 Å, parallel), 0.00 (4 at 11.55 Å, parallel).", "All of one atom's couplings add up to: Yb +1.04 meV. In such a sum each counts as positive where it favours this order. The model fades them out between 7 and 14 Å, and each sum is of the faded ones, though the chief couplings are given whole. Pairs that the crystal's symmetry relates have different couplings in this order, which no Heisenberg model on a rigid lattice would give. The couplings are therefore averaged, and then add up to: Yb −4.18 meV. In the model, parallel spins lie 1.4 meV per spin above this order, with the structure held.", "Cooled in UppASD, the model ends in another collinear order, 3.8 meV per spin below this order. In that state the Yb–Yb pairs at 4.08 Å that are opposed in this order have a mean cosine of 0.00, and the Yb–Yb pairs at 5.78 Å that are parallel in this order have a mean cosine of −1.00. That is for the averaged couplings. With those that were calculated, a small turn lowers this order's energy markedly, so a canted state or another order may lie lower.", "In a classical Monte Carlo (UppASD) the cooled state orders at 7.6 K, against 13 K in mean field. That state isn't the collinear order that was calculated. Couplings from small turns may not hold so far from the calculated order, so they suggest only that turning some spins would lower it. Moments this small change their size as they turn, which the model leaves out, so the temperatures may be wrong by a factor of two or more. The Curie–Weiss temperature is −27 K.", "The remaining notes are on the crystal's structure and ground state.", "DFT often gives a metal weak moments that the real one lacks, so this one's may not be real.", "Spin–orbit coupling takes the ground state's density of states at the Fermi level from 2.26 to 3.21 per eV per atom. So large a change may come from a sharp peak, and is then unreliable.", "Spin–orbit coupling takes the ground state's largest spin moment from 0.47 to 0.29 μB."]}, "run_times": {"this_property": ["r²SCAN single point (4 atoms, 150 k-points, spin-polarised, light settings): 11 s on 4 vCPUs (AMD EPYC).", "r²SCAN single point with exchange couplings (4 atoms, 864 k-points, spin-polarised): 6.1 min on 16 vCPUs (AMD EPYC).", "UppASD, classical Heisenberg Monte Carlo temperature scan with the model's ground state (2 spins and 224 couplings per cell, supercells of some thousands of spins): 33 s on 16 vCPUs (Intel Xeon).", "Together these used 1.8 vCPU-hours."]}}